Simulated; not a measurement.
{"formula": "Cs3Cu2I5", "space_group": "Pnma", "property": "relaxed structure and ground state", "method": {"name": "r²SCAN+rVV10", "program": "dft", "spin_orbit_shift_from": {"band gap": "r²SCAN+rVV10+SOC", "formation energy": "r²SCAN+rVV10+SOC"}, "in_general": "The crystal is relaxed with density functional theory in a plane-wave PAW code, using r²SCAN+rVV10, with spin. That is r²SCAN, a meta-GGA functional, with the nonlocal rVV10 term for dispersion forces. DFT starts from a learned potential's guess (PET-MAD or PET-OMat) where that lies near the starting structure, and from the starting structure too where the guess goes far. A few collinear magnetic orders are tried wherever a moment survives, and the relaxation keeps the starting symmetry unless such an order lowers it. All this is at 0 K, for perfectly ordered crystals, without zero-point energy, spin–orbit coupling or a Hubbard U.", "caveats": ["r²SCAN binds monovalent Cu in halides too weakly against divalent Cu and the metal, by 0.3 to 0.5 eV for each Cu atom in our tests against measurement. So it makes the real CuCl, CuBr and CuI unstable, and halides with less Cu too stable."]}, "notes": ["r²SCAN binds monovalent Cu in halides too weakly against divalent Cu and the metal, by 0.3 to 0.5 eV for each Cu atom in our tests against measurement. So it makes the real CuCl, CuBr and CuI unstable, and halides with less Cu too stable."], "values": {"volume_Å3_per_atom": 41.3, "density_g_per_cm3": 4.67, "formation_energy_eV_per_atom": -1.163, "cohesive_energy_eV_per_atom": 2.95, "band_gap_eV": 2.95, "least_direct_gap_eV": 2.95, "formation_energy_with_spin_orbit_eV_per_atom": -1.15, "band_gap_with_spin_orbit_eV": 2.86, "magnetic_order": "none"}, "structure": {"cell": {"a": 10.089, "b": 11.576, "c": 14.145}, "sites": [["Cs", "4c", 0.0887, 0.25, 0.0505], ["Cs", "8d", 0.0521, 0.5107, 0.3224], ["Cu", "4c", 0.2118, 0.25, 0.4548], ["Cu", "4c", 0.2409, 0.25, 0.6268], ["I", "4c", 0.1593, 0.25, 0.7938], ["I", "4c", 0.2957, 0.25, 0.2841], ["I", "4c", 0.4615, 0.25, 0.0116], ["I", "8d", 0.1938, 0.5589, 0.0497]], "relaxed_in": "r²SCAN+rVV10", "starting_structure": "a measured one from the Crystallography Open Database", "before_relaxation": {"space_group": "Pnma", "cell": {"a": 10.174, "b": 11.653, "c": 14.362}, "sites": [["Cs", "4c", 0.0948, 0.25, 0.0506], ["Cs", "8d", 0.0524, 0.5103, 0.3217], ["Cu", "4c", 0.2125, 0.25, 0.4527], ["Cu", "4c", 0.2409, 0.25, 0.6299], ["I", "4c", 0.1574, 0.25, 0.7931], ["I", "4c", 0.3012, 0.25, 0.2837], ["I", "4c", 0.4682, 0.25, 0.0108], ["I", "8d", 0.1918, 0.5609, 0.0516]]}}, "measured": ["Measured at an unlisted temperature: a = 10.174 Å, b = 11.653 Å and c = 14.362 Å (Jiang et al., RSC Advances, 2023; COD 7246300). The relaxed volume is 3.0% smaller. In the measured cell, the relaxed fractional coordinates put every atom within 0.07 Å of its measured place. One Cu atom's nearest Cu in the measured crystal lies at 2.56 Å, and in the relaxed one those two lie 2.45 Å apart. Either the calculation or the measurement may be at fault, since published coordinates are often much less sure than the cell."], "notes_on_the_results": {"notes": ["Relaxed Cs₃Cu₂I₅: space group Pnma, 40 atoms in the primitive cell, 41.30 Å³ per atom, 4.67 g/cm³", "Neighbours: Cs1 has 8 I at 3.70 to 3.91 Å and 1 Cu at 3.80 Å [CsI₈ triangular dodecahedron]. Cs2 has 9 I at 3.85 to 4.25 Å and 2 Cu at 3.90 and 4.11 Å. Cu1 has 1 Cu at 2.45 Å and 4 I (1 at 2.56, 1 at 2.57 and 2 at 2.76 Å) [CuI₄ tetrahedron, angles 104 to 120°]. Cu2 has 1 Cu at 2.45 Å and 4 I (1 at 2.50, 2 at 2.55 and 1 at 3.43 Å) [CuI₄, with angles of 88, 106, 119 and 120°]. I1 has 1 Cu at 2.50 Å and 5 Cs (1 at 3.70, 2 at 3.86 and 2 at 4.04 Å). I2 has 1 Cu at 2.56 Å and 6 Cs at 3.77 to 4.25 Å. I3 has 2 Cu at 2.57 and 3.43 Å (45° apart) and 5 Cs (1 at 3.80, 2 at 3.85 and 2 at 3.93 Å). I4 has 2 Cu at 2.55 and 2.76 Å (55° apart) and 5 Cs at 3.73 to 4.19 Å.", "Formation energy: −1.163 eV per atom, from bcc Cs (space group Im-3m), fcc Cu (space group Fm-3m) and solid I₂ (space group Cmce).", "Magnetism: no moments survive from a start with parallel spins.", "Band gap (r²SCAN+rVV10): 2.95 eV, direct, at Γ.", "Band gap in r²SCAN+rVV10, with spin–orbit coupling: 2.86 eV, against 2.95 eV without it. With it the gap is direct, or nearly so.", "In r²SCAN+rVV10 the coupling raises the formation energy by 0.013 eV per atom, to −1.150."]}, "run_times": {"this_calculation": ["The learned potential PET-MAD, first guess at the structure, which DFT may not use (40 atoms): 18 s on 4 vCPUs (AMD EPYC).", "r²SCAN+rVV10 single point (40 atoms, 8 k-points, spin-polarised): 2.8 min on 16 vCPUs (AMD EPYC).", "r²SCAN+rVV10 single point (40 atoms, 4 k-points): 37 s on 4 vCPUs (Intel Xeon).", "r²SCAN+rVV10 relaxation, 2 runs (40 atoms): 31 s (24 k-points, 2 steps) and 97 s (8 k-points, 7 steps) on 16 vCPUs (AMD EPYC).", "r²SCAN+rVV10 single point with band energies, 2 runs (40 atoms, 8 k-points): 27 s (bands at 5 k-points) and 55 s (bands at 42 k-points) on 16 vCPUs (AMD EPYC).", "r²SCAN+rVV10+SOC single point with band energies (40 atoms, 4 k-points, bands at 9 k-points): 87 s on 16 vCPUs (AMD EPYC).", "Together these used 2.1 vCPU-hours."]}}